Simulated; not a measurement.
{"formula": "Ni2Si", "space_group": "Pnma", "property": "vacancy", "of": {"defect": "Si vacancy", "charge": 0}, "method": {"name": "r²SCAN supercell, relaxed in a fixed cell", "program": "dft", "known_error": "In 25 pure metals the vacancy's energy was 0.3 eV from the measured one on average and up to 1.1 eV off; no alloy or metallic compound was checked, and of magnetic compounds only two oxides, whose O vacancies were 0.3 and 0.9 eV too high."}, "notes": ["It is in a supercell of 72 atoms that repeats every 9.3 Å.", "In the compound the chemical potential of Si is at most its element's, and wherever it is lower, the vacancy costs less by as much."], "structure": {"cell": {"a": 4.935, "b": 3.698, "c": 7.006}, "sites": [["Ni", "4c", 0.042, 0.25, 0.2058], ["Ni", "4c", 0.1707, 0.25, 0.56], ["Si", "4c", 0.2102, 0.25, 0.8857]], "relaxed_in": "r²SCAN", "starting_structure": "a measured one from the Crystallography Open Database"}, "values": {"formation_energy_with_its_atom_put_in_its_element_eV": 2.05, "the_same_with_no_atom_moved_eV": 2.3, "element_as": "Si (space group Fd-3m)", "change_of_net_moment_muB": 0.0}, "ground_state": {"method": "r²SCAN", "program": "dft", "energy_above_hull_meV_per_atom": 0, "magnetic_order": "none"}, "notes_on_the_results": {"notes": ["Relaxing moves the nearest atoms: 10 Ni by between 0.14 Å inwards and 0.04 Å outwards.", "A learned potential (PET-OMat) gave DFT its first guess, and found no other low minimum by pushing the atoms around this vacancy."]}, "run_times": {"this_property": ["The learned potential PET-OMat, relaxations of a supercell with a vacancy (71 atoms, 1 defect position): 23 s on 16 vCPUs (Intel Xeon).", "r²SCAN relaxation in a fixed cell, 2 runs (24 k-points, 4 steps): 8.7 min (71 atoms) and 19 min (72 atoms) on 16 vCPUs.", "r²SCAN single point, 5 runs: from 51 s (12 atoms, 1,080 k-points) to 99 min (71 atoms, 180 k-points) on 16 vCPUs, summing to 1.9 h.", "r²SCAN single point (12 atoms, 144 k-points): 12 s on 4 vCPUs (AMD EPYC).", "Together these used 38 vCPU-hours.", "Its runs, timed or not, include those on the perfect crystal, but not any shared ones behind its element's energy."]}}